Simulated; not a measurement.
{"material": "amorphous AlTaO₄ on monolayer MoS₂", "family": "amorphous insulators on monolayer channels", "design": {"channel": "MoS2", "host": "Ta", "guest": "Al", "share": 0.5, "nitrogen": 0}, "what": "one periodic stack of amorphous AlTaO₄ and monolayer MoS₂, with two interfaces", "formula": "Al20Mo12Ta20H8O84S24", "method": "A stack is periodic, with one perfect trigonal prismatic sheet of 12 formula units between the two faces of a film of the insulator. The film was melted and quenched alone by the learned potential PET-MAD, with every mass set to 25 u, and four hydrogens on each face, which extra anions balance (two H₂O in an oxide). Restraints kept it within 21 Å, the anions apart, and each hydrogen on an anion near its face. That potential, with D3's dispersion, laid the sheet on the film and set the stack's height. Then r²SCAN+rVV10 relaxed its atoms for up to about eight steps at Γ, and r²SCAN at one other k-point lined up the sheet and the film's middle by the potentials at their atoms. The insulator's edges are medians over 6 cells of the glass alone, which PET-MAD quenched and r²SCAN relaxed. They are from PBE0 with 1/ε∞ of exact exchange, in one snapshot of PET-MAD's zero-point and 300 K vibrations. The sheet is cut from the 2H crystal, as r²SCAN+rVV10 relaxes that. Its edges are the free sheet's in HSE06, each moved as spin–orbit coupling moves r²SCAN's. The code is our DFT code, but for the crystal, the spin–orbit shifts and the glass's ε∞, which are VASP's.", "check_against_measurements": {"summary": "This method failed its check, against 20 barriers for holes by photoemission on MoS₂ and WS₂ of one or more layers. A change of insulator was 1.31 eV off (root mean square), where 0.5 was allowed and predicting no change gives 1.28. The values were 1.0 eV off, and the worst, one each of TiO₂ and ZnO, 2.5 eV. Three changes of channel on silica were 0.95 eV off, against 0.57. Six conduction edges by internal photoemission were from 0.4 eV too low to 1.4 eV too high. These figures are from before hydrogen was tethered to the anions in the melt. The channel's gap, which the barrier for electrons subtracts, is unchecked, as are the density, the permittivity and the bonds.", "properties": {}}, "caveats": ["The barriers rest on the dipoles of the film's faces, which the potential and the assumed amount of hydrogen set, and the standard errors leave that out. The potential feels no long-range field, and nothing keeps a film unpolarised. So a stack's barriers are for the film's middle, between faces whose own can differ by 2 eV. An insulator that is grown on a sheet may meet it quite differently, and its screening of the sheet's gap isn't included.", "A stack has a gap if r²SCAN gives it over 0.3 eV at its one k-point. The others are averaged in, and the mean is unsound if they are the majority.", "By our own rule, a cell is partly crystallised if its cations' strongest Bragg peak is over half a perfect crystal's. Glassy ones have 0.15 to 0.4 of it, and some lie between.", "The hybrid's gaps of these glasses can miss those of real films by about 2 eV either way. Silica's is 9.9 eV against a measured 8.9 (Afanas'ev and Stesmans, 2000).", "The quick quench leaves defects in some films, such as molecules of water, or silicon with under four anions."], "against_photoemission": "This very pair wasn't compared. In the check's Al₂O₃ on monolayer MoS₂, the insulator's conduction edge over the channel's valence edge is 0.31 eV above one group's measured value, and the barrier for holes is 0.61 eV below one group's measured value. In the check's Al₂O₃ on multilayer MoS₂, the barrier for holes is within 0.1 eV of the median of 2 series of measurements (whose values span 0.0 eV). In the check's Al₀.₅₇Hf₀.₄₃O₁.₇₂ on multilayer MoS₂, the barrier for holes is 0.18 eV below one group's measured value. In the check's Al₀.₇₁Hf₀.₂₉O₁.₆₅ on multilayer MoS₂, the barrier for holes is 0.25 eV below one group's measured value. This design may miss by another amount.", "this_stack": {"electron_barrier_ev": 1.543, "hole_barrier_ev": 2.73, "r2scan_gap_at_one_k_point_ev": 2.136}, "mean_of_all_stacks": {"electron_barrier_ev": 1.552, "hole_barrier_ev": 2.721, "percent_with_a_gap": 100.0}, "partly_crystallised": false, "strongest_bragg_peak_of_the_cations": 0.181, "closest_pair_across_without_hydrogen": {"atoms": "S–O", "angstrom": 2.91}, "hydrogens_on_no_anion": 0, "oxygens_with_two_or_more_hydrogens": 1, "quench_ps": 14.4, "structure_from_learned_potential": {"lattice_angstrom": [[11.0, 0.0, 0.0], [-5.5, 9.526, 0.0], [0.0, 0.0, 28.548]], "sites_fractional": [["Mo", 0.1777, 0.6744, 0.0562], ["S", 0.8444, 0.3419, 0.0022], ["S", 0.8439, 0.3405, 0.1111], ["Mo", 0.3439, 0.0073, 0.0559], ["S", 0.0106, 0.6738, 0.002], ["S", 0.0124, 0.676, 0.1108], ["Mo", 0.1766, 0.1743, 0.0561], ["S", 0.8437, 0.8408, 0.002], ["S", 0.845, 0.8423, 0.1109], ["Mo", 0.343, 0.5064, 0.0566], ["S", 0.0101, 0.1746, 0.0018], ["S", 0.0102, 0.1744, 0.1106], ["Mo", 0.5102, 0.8412, 0.0561], ["S", 0.1771, 0.5071, 0.002], ["S", 0.1768, 0.5079, 0.1109], ["Mo", 0.5114, 0.3413, 0.0566], ["S", 0.177, 0.0078, 0.0015], ["S", 0.1765, 0.0078, 0.1097], ["Mo", 0.6785, 0.6745, 0.0569], ["S", 0.3441, 0.3407, 0.0021], ["S", 0.3434, 0.3401, 0.1109], ["Mo", 0.8437, 0.0078, 0.0562], ["S", 0.5111, 0.6734, 0.0024], ["S", 0.5101, 0.6748, 0.1108], ["Mo", 0.6777, 0.1747, 0.0563], ["S", 0.3439, 0.8404, 0.0015], ["S", 0.3442, 0.8413, 0.1105], ["Mo", 0.8452, 0.508, 0.0571], ["S", 0.5116, 0.1754, 0.0018], ["S", 0.5108, 0.1739, 0.1105], ["Mo", 0.0105, 0.8408, 0.056], ["S", 0.6804, 0.5089, 0.0032], ["S", 0.6778, 0.5078, 0.1116], ["Mo", 0.0102, 0.3408, 0.0564], ["S", 0.6773, 0.008, 0.0018], ["S", 0.6766, 0.0076, 0.1105], ["O", 0.6656, 0.8553, 0.7563], ["Al", 0.2016, 0.7446, 0.3962], ["Al", 0.7994, 0.5655, 0.5795], ["O", 0.0894, 0.5776, 0.3715], ["O", 0.9982, 0.2747, 0.3608], ["Ta", 0.3535, 0.8791, 0.5559], ["O", 0.9509, 0.6681, 0.6111], ["O", 0.5304, 0.1088, 0.3895], ["O", 0.5607, 0.3387, 0.2322], ["O", 0.5427, 0.4305, 0.6466], ["Ta", 0.9863, 0.0883, 0.3717], ["O", 0.413, 0.5215, 0.8083], ["O", 0.3983, 0.0891, 0.2873], ["O", 0.5426, 0.2858, 0.4568], ["O", 0.332, 0.4631, 0.5681], ["O", 0.6566, 0.8321, 0.5094], ["O", 0.8347, 0.4694, 0.7401], ["O", 0.2957, 0.8448, 0.6209], ["Ta", 0.7308, 0.2981, 0.778], ["O", 0.8541, 0.6226, 0.3486], ["O", 0.1124, 0.3146, 0.4967], ["O", 0.0052, 0.3727, 0.5679], ["Ta", 0.4411, 0.004, 0.3357], ["O", 0.3892, 0.0413, 0.5255], ["Ta", 0.3182, 0.333, 0.3284], ["O", 0.8402, 0.1913, 0.4405], ["Al", 0.1987, 0.2633, 0.4549], ["O", 0.5488, 0.5416, 0.4906], ["O", 0.6029, 0.5277, 0.4006], ["Al", 0.5699, 0.309, 0.6141], ["O", 0.9379, 0.4108, 0.3089], ["Ta", 0.7485, 0.7205, 0.5049], ["Al", 0.4828, 0.4126, 0.4418], ["O", 0.9275, 0.8455, 0.771], ["O", 0.2771, 0.97, 0.7939], ["O", 0.969, 0.1402, 0.696], ["Al", 0.5939, 0.0552, 0.6329], ["O", 0.6637, 0.5913, 0.7342], ["O", 0.3967, 0.278, 0.8359], ["O", 0.0785, 0.4085, 0.7533], ["O", 0.6289, 0.831, 0.4086], ["Ta", 0.1095, 0.8198, 0.6345], ["O", 0.2609, 0.8802, 0.3565], ["O", 0.0328, 0.209, 0.8013], ["O", 0.3519, 0.7616, 0.4238], ["O", 0.5065, 0.1452, 0.6358], ["Al", 0.6484, 0.878, 0.3466], ["O", 0.7923, 0.0554, 0.3443], ["O", 0.7578, 0.3999, 0.602], ["Al", 0.1577, 0.3479, 0.5587], ["O", 0.5801, 0.0263, 0.4643], ["O", 0.4848, 0.6472, 0.69], ["Al", 0.7086, 0.9532, 0.559], ["O", 0.3296, 0.2724, 0.4906], ["Al", 0.4389, 0.2126, 0.5099], ["O", 0.3305, 0.0155, 0.1984], ["O", 0.5436, 0.1601, 0.7886], ["Al", 0.329, 0.5835, 0.8477], ["O", 0.5565, 0.9545, 0.5812], ["O", 0.0329, 0.9336, 0.6534], ["O", 0.4441, 0.5777, 0.8908], ["O", 0.8257, 0.1116, 0.5335], ["O", 0.662, 0.7345, 0.3281], ["Ta", 0.4887, 0.4803, 0.7002], ["O", 0.8086, 0.738, 0.445], ["Ta", 0.9106, 0.2741, 0.4988], ["O", 0.8088, 0.9398, 0.6045], ["O", 0.2782, 0.3732, 0.6999], ["Ta", 0.7487, 0.6919, 0.3764], ["Ta", 0.5174, 0.8404, 0.4577], ["O", 0.9084, 0.8705, 0.5344], ["O", 0.1649, 0.7264, 0.5391], ["O", 0.0155, 0.4841, 0.4754], ["Al", 0.101, 0.4454, 0.3382], ["Al", 0.5511, 0.2621, 0.286], ["Ta", 0.7447, 0.747, 0.7751], ["O", 0.4696, 0.3186, 0.7389], ["O", 0.9037, 0.8965, 0.3698], ["O", 0.509, 0.8854, 0.3214], ["Al", 0.9075, 0.5035, 0.3544], ["O", 0.1075, 0.6446, 0.7809], ["Ta", 0.0323, 0.6486, 0.4927], ["Ta", 0.119, 0.2529, 0.7335], ["O", 0.7809, 0.181, 0.6358], ["Ta", 0.9978, 0.9878, 0.591], ["O", 0.694, 0.6653, 0.837], ["Ta", 0.3729, 0.1747, 0.7829], ["O", 0.6226, 0.9637, 0.679], ["O", 0.5051, 0.3243, 0.5591], ["O", 0.0966, 0.718, 0.6937], ["O", 0.8581, 0.3231, 0.8241], ["O", 0.7516, 0.3027, 0.4979], ["O", 0.6578, 0.1962, 0.3073], ["O", 0.7877, 0.3454, 0.3856], ["O", 0.1974, 0.1476, 0.7566], ["Al", 0.4867, 0.4783, 0.5496], ["O", 0.3107, 0.3203, 0.2625], ["O", 0.1412, 0.9322, 0.5784], ["Ta", 0.0187, 0.5388, 0.7204], ["O", 0.5538, 0.4362, 0.9111], ["Al", 0.5344, 0.8117, 0.7137], ["O", 0.0547, 0.1155, 0.4317], ["O", 0.386, 0.8121, 0.7365], ["O", 0.6757, 0.4282, 0.8219], ["Ta", 0.2823, 0.8029, 0.7875], ["O", 0.8535, 0.6025, 0.519], ["O", 0.0989, 0.178, 0.5833], ["Al", 0.892, 0.3529, 0.6148], ["Al", 0.8178, 0.2345, 0.3351], ["Al", 0.7968, 0.108, 0.6897], ["O", 0.36, 0.7547, 0.8362], ["O", 0.4939, 0.346, 0.3272], ["O", 0.0951, 0.7574, 0.4402], ["O", 0.1559, 0.4693, 0.8557], ["O", 0.1541, 0.1518, 0.3373], ["O", 0.3213, 0.3514, 0.4078], ["O", 0.6668, 0.6082, 0.5693], ["Ta", 0.6731, 0.2201, 0.4359], ["Al", 0.0339, 0.3686, 0.8165], ["O", 0.408, 0.7805, 0.5163], ["O", 0.2671, 0.4741, 0.3279], ["Ta", 0.5313, 0.4849, 0.8482], ["O", 0.9931, 0.4424, 0.6645], ["O", 0.7724, 0.1966, 0.7365], ["H", 0.5523, 0.2835, 0.205], ["H", 0.3491, 0.0327, 0.2319], ["H", 0.2496, 0.0254, 0.1933], ["H", 0.389, 0.3296, 0.2432], ["H", 0.0401, 0.1389, 0.8191], ["H", 0.5855, 0.3694, 0.9149], ["H", 0.4529, 0.5832, 0.9245], ["H", 0.7649, 0.5113, 0.8284]]}, "structure_after_r2scan": {"lattice_angstrom": [[11.0, 0.0, 0.0], [-5.5, 9.526, 0.0], [0.0, 0.0, 28.548]], "sites_fractional": [["Mo", 0.2154, 0.7533, 0.0561], ["S", 0.8815, 0.4201, 0.0014], ["S", 0.8821, 0.4195, 0.1109], ["Mo", 0.3812, 0.0858, 0.0559], ["S", 0.0482, 0.7526, 0.0014], ["S", 0.0493, 0.7543, 0.111], ["Mo", 0.2146, 0.2531, 0.0554], ["S", 0.8812, 0.9191, 0.0013], ["S", 0.8821, 0.9201, 0.1107], ["Mo", 0.3816, 0.5865, 0.0562], ["S", 0.0476, 0.253, 0.0009], ["S", 0.0485, 0.2528, 0.1105], ["Mo", 0.548, 0.9198, 0.0559], ["S", 0.2151, 0.5864, 0.0013], ["S", 0.2148, 0.5861, 0.1107], ["Mo", 0.5489, 0.4203, 0.0561], ["S", 0.2148, 0.086, 0.0009], ["S", 0.2149, 0.0875, 0.11], ["Mo", 0.7152, 0.753, 0.0563], ["S", 0.3825, 0.4206, 0.0015], ["S", 0.3811, 0.4191, 0.1106], ["Mo", 0.8816, 0.0863, 0.0558], ["S", 0.5488, 0.7532, 0.0015], ["S", 0.5481, 0.7533, 0.1108], ["Mo", 0.7154, 0.253, 0.0561], ["S", 0.3813, 0.9194, 0.0011], ["S", 0.382, 0.92, 0.1107], ["Mo", 0.882, 0.5867, 0.0564], ["S", 0.5489, 0.253, 0.0017], ["S", 0.5479, 0.2525, 0.1106], ["Mo", 0.0484, 0.9199, 0.0558], ["S", 0.7161, 0.5873, 0.0018], ["S", 0.7151, 0.5864, 0.1112], ["Mo", 0.0483, 0.4196, 0.0559], ["S", 0.715, 0.0866, 0.0013], ["S", 0.7149, 0.0859, 0.1107], ["O", 0.6697, 0.8379, 0.7524], ["Al", 0.1908, 0.726, 0.394], ["Al", 0.7892, 0.5404, 0.5782], ["O", 0.0822, 0.5574, 0.3696], ["O", 0.9884, 0.2533, 0.3614], ["Ta", 0.3422, 0.8575, 0.5547], ["O", 0.9446, 0.6417, 0.6084], ["O", 0.523, 0.083, 0.3891], ["O", 0.5567, 0.3345, 0.2363], ["O", 0.525, 0.4044, 0.6458], ["Ta", 0.9722, 0.0663, 0.3739], ["O", 0.4125, 0.5103, 0.8091], ["O", 0.3925, 0.0653, 0.2839], ["O", 0.5337, 0.2641, 0.4558], ["O", 0.3213, 0.4389, 0.5691], ["O", 0.6484, 0.8114, 0.5093], ["O", 0.8299, 0.451, 0.7404], ["O", 0.2818, 0.8138, 0.6188], ["Ta", 0.7236, 0.2784, 0.7779], ["O", 0.8426, 0.5987, 0.3486], ["O", 0.1041, 0.2963, 0.4973], ["O", 0.9943, 0.3518, 0.5685], ["Ta", 0.4355, 0.9837, 0.3334], ["O", 0.3806, 0.0207, 0.5239], ["Ta", 0.3031, 0.3044, 0.3294], ["O", 0.8319, 0.171, 0.4403], ["Al", 0.1879, 0.2429, 0.4553], ["O", 0.5376, 0.5207, 0.4909], ["O", 0.5895, 0.5049, 0.4005], ["Al", 0.5571, 0.2853, 0.6138], ["O", 0.9276, 0.3868, 0.3085], ["Ta", 0.7355, 0.6959, 0.505], ["Al", 0.4704, 0.3895, 0.4418], ["O", 0.9215, 0.8057, 0.7657], ["O", 0.2711, 0.9506, 0.7971], ["O", 0.9563, 0.1124, 0.6972], ["Al", 0.5844, 0.0343, 0.6324], ["O", 0.6507, 0.5627, 0.7327], ["O", 0.3926, 0.264, 0.8363], ["O", 0.0679, 0.385, 0.7539], ["O", 0.6143, 0.8048, 0.4088], ["Ta", 0.0973, 0.7945, 0.6337], ["O", 0.2544, 0.8623, 0.3544], ["O", 0.0244, 0.1898, 0.8038], ["O", 0.3382, 0.745, 0.4244], ["O", 0.4945, 0.122, 0.636], ["Al", 0.6373, 0.8547, 0.3471], ["O", 0.7792, 0.0333, 0.3458], ["O", 0.7457, 0.3763, 0.6028], ["Al", 0.1462, 0.3262, 0.5594], ["O", 0.5724, 0.0037, 0.465], ["O", 0.4707, 0.6226, 0.6912], ["Al", 0.698, 0.9332, 0.5581], ["O", 0.3234, 0.2545, 0.4896], ["Al", 0.4308, 0.1917, 0.509], ["O", 0.2535, 0.9866, 0.1998], ["O", 0.5367, 0.142, 0.7898], ["Al", 0.3235, 0.5646, 0.8494], ["O", 0.5484, 0.9383, 0.5799], ["O", 0.0118, 0.9014, 0.6525], ["O", 0.436, 0.5532, 0.8921], ["O", 0.8176, 0.0907, 0.5328], ["O", 0.6511, 0.7115, 0.328], ["Ta", 0.4735, 0.4544, 0.7], ["O", 0.7976, 0.7108, 0.4453], ["Ta", 0.9012, 0.2542, 0.4987], ["O", 0.7963, 0.9176, 0.6037], ["O", 0.2639, 0.3464, 0.7018], ["Ta", 0.7368, 0.6678, 0.3762], ["Ta", 0.5042, 0.8167, 0.4578], ["O", 0.8991, 0.8434, 0.5353], ["O", 0.1543, 0.7163, 0.5334], ["O", 0.0065, 0.465, 0.4749], ["Al", 0.0913, 0.4222, 0.3374], ["Al", 0.5402, 0.2406, 0.2863], ["Ta", 0.7399, 0.7215, 0.772], ["O", 0.4571, 0.2942, 0.7387], ["O", 0.8869, 0.874, 0.3718], ["O", 0.4995, 0.8614, 0.3203], ["Al", 0.8989, 0.4817, 0.3538], ["O", 0.1048, 0.6237, 0.7808], ["Ta", 0.017, 0.6289, 0.4891], ["Ta", 0.1042, 0.2261, 0.7354], ["O", 0.7713, 0.1595, 0.6366], ["Ta", 0.9851, 0.9642, 0.5909], ["O", 0.6916, 0.6484, 0.8349], ["Ta", 0.3649, 0.1544, 0.7846], ["O", 0.6102, 0.9403, 0.678], ["O", 0.4965, 0.3025, 0.5583], ["O", 0.0897, 0.6987, 0.6936], ["O", 0.8506, 0.305, 0.8241], ["O", 0.7418, 0.2811, 0.4979], ["O", 0.6473, 0.1746, 0.3074], ["O", 0.7788, 0.3235, 0.3855], ["O", 0.1868, 0.1254, 0.7597], ["Al", 0.4762, 0.4558, 0.55], ["O", 0.2937, 0.2873, 0.2635], ["O", 0.1371, 0.9163, 0.5797], ["Ta", 0.0134, 0.5197, 0.7206], ["O", 0.561, 0.4279, 0.9114], ["Al", 0.5278, 0.7904, 0.7138], ["O", 0.043, 0.0936, 0.4337], ["O", 0.3847, 0.7955, 0.7392], ["O", 0.6695, 0.4107, 0.8203], ["Ta", 0.2775, 0.7842, 0.7895], ["O", 0.8383, 0.5755, 0.5177], ["O", 0.0864, 0.1554, 0.5834], ["Al", 0.8817, 0.3314, 0.6157], ["Al", 0.8071, 0.2123, 0.3352], ["Al", 0.7849, 0.0822, 0.6901], ["O", 0.3525, 0.7353, 0.8387], ["O", 0.4768, 0.3141, 0.3297], ["O", 0.0745, 0.7326, 0.4353], ["O", 0.1503, 0.449, 0.8562], ["O", 0.1388, 0.1248, 0.3392], ["O", 0.3087, 0.3297, 0.4078], ["O", 0.657, 0.585, 0.5695], ["Ta", 0.6625, 0.1965, 0.4353], ["Al", 0.0266, 0.3512, 0.8171], ["O", 0.3975, 0.7551, 0.5171], ["O", 0.2563, 0.4485, 0.3272], ["Ta", 0.5295, 0.4694, 0.8486], ["O", 0.9845, 0.4209, 0.6651], ["O", 0.7613, 0.1738, 0.7363], ["H", 0.59, 0.319, 0.2071], ["H", 0.3126, 0.0113, 0.2278], ["H", 0.1826, 0.0094, 0.2085], ["H", 0.3749, 0.3034, 0.2444], ["H", 0.0461, 0.1335, 0.8241], ["H", 0.6076, 0.3743, 0.916], ["H", 0.431, 0.5337, 0.9253], ["H", 0.7598, 0.4934, 0.826]]}, "definitions": "The barrier for holes is the channel's valence edge less the insulator's, and that for electrons is the insulator's conduction edge less the channel's. By our own rule, the glass's valence edge passes over one filled level for every 20 anions, which in oxides usually puts it 0.2 to 0.7 eV under the highest, and with nitrogen can put it further. Its conduction edge passes over up to as many empty levels that are spread over fewer than ten atoms.", "run_times": ["r²SCAN and HSE06 on the channel in our DFT code, 2 runs (3 to 12 atoms): 8 to 30 s each on 16 vCPUs (AMD EPYC, Intel Xeon).", "melt, quench and vibrations of the glass with PET-MAD, 6 runs (108 atoms): 1,697 to 1,790 s each on 4 vCPUs (AMD EPYC).", "r²SCAN relaxation of the glass in our DFT code, 6 runs (108 atoms): 125 to 575 s each on 16 vCPUs (AMD EPYC).", "levels of the glass in our DFT code, once with HSE06 and twice with dielectric-dependent PBE0, 6 runs (108 atoms): 189 to 618 s each on 16 vCPUs (AMD EPYC, Intel Xeon).", "melt and quench of the film with PET-MAD, 16 runs (132 atoms): 754 to 1,590 s each on 4 vCPUs (Intel Xeon).", "relaxation of the sheet on the film with PET-MAD and D3, 16 runs (168 atoms): 228 to 507 s each on 4 vCPUs (AMD EPYC, Intel Xeon).", "r²SCAN+rVV10 relaxation of the stack in our DFT code, 16 runs (168 atoms): 55 to 116 s each on 16 vCPUs (AMD EPYC, Intel Xeon)."]}